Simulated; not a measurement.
{"formula": "La3MoO7", "space_group": "Cmcm", "property": "electric field gradients and quadrupole couplings", "method": {"name": "r²SCAN+U (U = 2.7 eV on Mo)", "program": "dft", "known_error": "In our tests on 74 crystals, none a known magnet or with a U, 83 quadrupole couplings lay typically 10% from the measured ones, but small ones can be far off, and in four salts with nearly degenerate d orbitals Fe's Mössbauer splittings were mostly 1.6 to 3 times too large."}, "notes": ["The gradients are for atoms at rest. Vzz is the tensor's principal value of largest size. A coupling is the size of eQVzz/h, for the isotope's tabulated quadrupole moment Q (Stone, IAEA, INDC(NDS)-0833, 2021). A site's number counts its element's sites in the structure's order.", "The gradients are those of the magnetic state, whose order, uneven filling of the orbitals or slight distortion can give a site a gradient or an asymmetry that the structure's symmetry forbids. Where it makes a site's atoms differ, the largest is given. An NQR line leaves out the hyperfine field of that order, which would split it.", "The remaining notes are on the crystal's structure and ground state.", "The gap in r²SCAN+U may be too narrow, but a U on Mo or W can also open a gap in a crystal that is really a metal.", "r²SCAN+U can choose the wrong magnetic order, or give one to a crystal that really has none.", "A U can give moments to a compound with one d electron that really has none, as it does the metal SrVO₃, and VO₂, whose ions really pair."], "caution": "Some of these results are doubtful; see the notes after them.", "structure": {"cell": {"a": 7.719, "b": 10.992, "c": 7.814}, "sites": [["La", "4a", 0, 0, 0], ["La", "8g", 0.2332, 0.2674, 0.25], ["Mo", "4b", 0, 0.5, 0], ["O", "4c", 0, 0.133, 0.25], ["O", "4c", 0, 0.4411, 0.25], ["O", "4c", 0, 0.871, 0.25], ["O", "16h", 0.189, 0.3812, 0.527]], "relaxed_in": "r²SCAN+U (U = 2.7 eV on Mo)", "starting_structure": "a calculated one from the Alexandria database"}, "values": {"sites": {"La1": {"Vzz_1e21_V_per_m2": -21.4, "asymmetry": 0.74, "Vzz_axis": "along c", "isotope": "139La", "quadrupole_coupling_size_MHz": 107, "highest_NQR_line_MHz": 21.5}, "La2": {"Vzz_1e21_V_per_m2": -14.5, "asymmetry": 0.7, "Vzz_axis": "towards a neighbouring O", "isotope": "139La", "quadrupole_coupling_size_MHz": 72.3, "highest_NQR_line_MHz": 14.7}, "Mo": {"Vzz_1e21_V_per_m2": -9.66, "asymmetry": 0.31, "isotope": "95Mo", "quadrupole_coupling_size_MHz": 5.14, "highest_NQR_line_MHz": 1.51}, "O1": {"Vzz_1e21_V_per_m2": 2.02, "asymmetry": 0.75, "isotope": "17O", "quadrupole_coupling_size_MHz": 1.25, "highest_NQR_line_MHz": 0.345}, "O2": {"Vzz_1e21_V_per_m2": 4.41, "asymmetry": 0.16, "isotope": "17O", "quadrupole_coupling_size_MHz": 2.73, "highest_NQR_line_MHz": 0.815}, "O3": {"Vzz_1e21_V_per_m2": -0.95, "asymmetry": 0.97, "isotope": "17O", "quadrupole_coupling_size_MHz": 0.59, "highest_NQR_line_MHz": 0.157}, "O4": {"Vzz_1e21_V_per_m2": 1.85, "asymmetry": 0.9, "isotope": "17O", "quadrupole_coupling_size_MHz": 1.15, "highest_NQR_line_MHz": 0.308}}}, "ground_state": {"method": "r²SCAN+U", "program": "dft", "energy_above_hull_meV_per_atom": 19, "magnetic_order": "antiferromagnetic"}, "notes_on_the_results": {"notes": ["Where the asymmetry is near 1, Vzz's sign and axis say little.", "The remaining notes are on the crystal's structure and ground state.", "The crystal lies 19 meV per atom above another structure of this formula, one from the Materials Project in space group P2_12_12_1.", "The electrons with a U may settle in several states, and this is the lowest that a search found in this cell."]}, "run_times": {"this_property": ["r²SCAN+U single point with electric field gradients (44 atoms, 64 k-points, spin-polarised): 98 s on 16 vCPUs (AMD EPYC)."]}}